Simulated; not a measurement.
{"formula": "TlFePaO5", "space_group": "P-1", "property": "band gap", "method": {"name": "HSE06, without phonons or spin–orbit coupling, but for the values that name the coupling", "program": "dft", "known_error": "In our tests on 44 magnetic insulators of 3d metals, HSE06 missed the measured gap, mostly an edge of absorption, by 0.7 eV on average, and was usually too wide."}, "notes": ["HSE06 can hold up moments and open a false gap in a compound that is really a metal, as many with one d electron or a mixed valence are.", "That is with the moments along c, and is only an estimate, since a magnet's band edges may be other states in the two methods.", "Coordinates of k are in the reciprocal axes of the conventional cell.", "The remaining notes are on the crystal's structure and ground state.", "Few compounds of Pa have been made, so a missing competing phase is likelier than usual.", "r²SCAN+U can choose the wrong magnetic order, or give one to a crystal that really has none."], "structure": {"cell": {"a": 6.017, "b": 6.166, "c": 8.052, "alpha": 106.06, "beta": 102.18, "gamma": 109.03}, "sites": [["Tl", "2i", 0.3361, 0.677, 0.2881], ["Fe", "2i", 0.3136, 0.6893, 0.7424], ["Pa", "1a", 0, 0, 0], ["Pa", "1b", 0, 0, 0.5], ["O", "2i", 0.046, 0.6704, 0.8302], ["O", "2i", 0.0652, 0.9059, 0.2454], ["O", "2i", 0.2749, 0.3779, 0.5912], ["O", "2i", 0.3085, 0.8829, 0.5947], ["O", "2i", 0.384, 0.1979, 0.0744]], "relaxed_in": "r²SCAN+U (U = 2.5 eV on Fe)", "starting_structure": "a calculated one from the Alexandria database"}, "values": {"band_gap_eV": 1.12, "gap_type": "indirect", "valence_top_at": "zone-boundary point k = (0.5, −0.5, 0)", "conduction_bottom_at": "zone-boundary point k = (0, 0, 0.5)", "least_direct_gap_eV": 1.28, "least_direct_gap_at": "zone-boundary point k = (0, 0, 0.5)", "band_gap_with_spin_orbit_eV": 1.12, "sizes_of_the_largest_moments_within_atomic_spheres_μB": {"Fe": 3.78, "Tl": 0.17, "O": 0.14}}, "ground_state": {"method": "r²SCAN+U", "program": "dft", "energy_above_hull_meV_per_atom": 165, "band_gap_eV": 0.5, "band_gap_with_spin_orbit_eV": 0.49, "magnetic_order": "antiferromagnetic"}, "notes_on_the_results": {"notes": ["Spin–orbit coupling doesn't change the gap in r²SCAN+U on this structure, and so is taken not to change HSE06's.", "The coupling changes the ground state's gap by at most a third, and on average narrows its direct gaps by under a third of the least one, so the bands are taken not to be inverted by it.", "The remaining notes are on the crystal's structure and ground state.", "The crystal's relaxation began in space group C2/c with 16 atoms in the primitive cell, and didn't keep that symmetry."]}, "run_times": {"this_property": ["HSE06 single point with band energies (16 atoms, 36 k-points, bands at 8 k-points, spin-polarised): 9.1 min on 16 vCPUs (Intel Xeon)."]}}